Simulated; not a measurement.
{"formula": "MnSi", "space_group": "P2_13", "property": "the formation energy and the cohesive energy", "method": {"name": "the RPA on formation and cohesion, starting from the crystal as relaxed in r²SCAN", "program": "VASP 6.6.1", "as_run": ["VASP calculated the energy by the RPA, with exact exchange, on r²SCAN's orbitals, for the structure that r²SCAN relaxed, and moved no atom."], "by_quantity": ["formation energy: RPA; from α-Mn", "cohesive energy: RPA"], "in_general": "Exact exchange plus correlation in the random-phase approximation (RPA), on r²SCAN's orbitals, for the relaxed crystal, its elements and most free atoms, without vibrations. It takes metals and magnets. In our tests it missed 41 measured formation enthalpies by 0.05 eV per atom on average, and r²SCAN by 0.07. Twelve light insulators' cohesive energies were 0.1 to 0.4 eV per atom below the measurements in Goldzak et al. (2022). VASP gives the exchange and correlation energies. In a second check, our DFT code repeats them for the crystal and most elements, but no free atom. Our own scripts combine and extrapolate runs with several cutoffs, k-meshes, boxes and frozen cores.", "caveats": ["In our two tests on magnetic alloys the RPA was no surer than r²SCAN: both came within 0.02 eV per atom of CoPt's measured formation enthalpy, and bound FePt about 0.1 too strongly.", "The error is judged from the changes with the k-mesh and from tests against a second program. The cohesive energy's error also has an allowance for the free atoms, which is largest, and partly a guess, for an open d shell. Both errors leave out the RPA's own error.", "The RPA's orbitals, r²SCAN's and not PBEsol's, were chosen here partly because they matched measured energies and volumes slightly better, in tests that may have included this crystal."]}, "notes": ["VASP calculated the energy by the RPA, with exact exchange, on r²SCAN's orbitals, for the structure that r²SCAN relaxed, and moved no atom.", "In our two tests on magnetic alloys the RPA was no surer than r²SCAN: both came within 0.02 eV per atom of CoPt's measured formation enthalpy, and bound FePt about 0.1 too strongly.", "Each code has its own such shift, which cancels in a formation energy as far as the atoms keep their elements' moments.", "The error is judged from the changes with the k-mesh and from tests against a second program. The cohesive energy's error also has an allowance for the free atoms, which is largest, and partly a guess, for an open d shell. Both errors leave out the RPA's own error. The calculations went as far as 64 k-points for MnSi."], "structure": {"cell": {"a": 4.556}, "sites": [["Mn", "4a", 0.1109, 0.1109, 0.1109], ["Si", "4a", 0.4047, 0.4047, 0.4047]], "relaxed_in": "r²SCAN", "starting_structure": "a measured one from the Crystallography Open Database"}, "values": {"formation_energy_by_the_RPA_in_eV_per_atom": "-0.39 (from α-Mn)", "cohesive_energy_by_the_RPA_in_eV_per_atom": 3.85}, "notes_on_the_results": {"notes": ["Formation energy by the RPA: −0.39 ± 0.05 eV per atom, from α-Mn (space group I-43m) and Si (space group Fd-3m), whose energies were found beforehand. That form of Mn is over our size limit for this set-up of the RPA, so its energy is taken as that of antiferromagnetic γ-Mn (space group I4/mmm), less the 64 meV per atom by which PBE puts that above it. r²SCAN makes the moments of metallic Mn too large, so the magnetic part of its energy is the RPA's on PBEsol's orbitals, which in VASP lowers the metal's energy by 0.03 eV for each Mn atom. Solid Si is as r²SCAN+rVV10 relaxed it, and Mn as PBE did.", "r²SCAN itself gives a formation energy of −0.332 eV per atom, from antiferromagnetic δ-Mn (space group Im-3m, lower in r²SCAN than its usual form).", "Cohesive energy by the RPA: 3.85 ± 0.08 eV per atom, from free atoms, without zero-point motion. For comparison, it gives 2.46 for α-Mn and 4.46 for Si, in eV per atom.", "r²SCAN itself gives a cohesive energy of 4.28 eV per atom.", "MnSi was run with spin, in the magnetic order that it was relaxed in, and r²SCAN's orbitals give it up to 2.2 μB on an atom.", "The energy of MnSi is lowered by an estimated 0.01 eV per atom, in step with its pure elements' when their magnetism is taken from PBEsol's orbitals, which give truer moments."], "on_the_method": {"uncertainty_of_the_calculation": {"formation energy": "0.05 eV per atom", "cohesive energy": "0.08 eV per atom"}}}, "run_times": {"this_calculation": ["Choice of k-meshes: 1 s on 4 vCPUs (Intel Xeon).", "VASP, r²SCAN ground state, 2 runs (8 atoms, spin-polarised): 48 s (2×2×2 k-mesh) and 17 min (18×18×18 k-mesh) on 16 vCPUs.", "VASP, RPA@r²SCAN total energy with its ground state (8 atoms, 2×2×2 k-mesh, 460 eV cutoff, all bands, 307 eV response cutoff, spin-polarised): 17 min on 32 vCPUs (AMD EPYC).", "VASP, EXX@r²SCAN energy with its ground state, 2 runs (8 atoms, 2×2×2 k-mesh, spin-polarised): 40 to 63 s each on 16 vCPUs (Intel Xeon).", "VASP, RPA@r²SCAN total energy at reduced cutoffs with its ground state (8 atoms, 2×2×2 k-mesh, 380 eV cutoff, bands to 220 eV, 150 eV response cutoff, spin-polarised): 2.7 min on 16 vCPUs (Intel Xeon).", "VASP, RPA@r²SCAN total energy at reduced cutoffs with its ground state, 2 runs (8 atoms, 380 eV cutoff, bands to 220 eV, 150 eV response cutoff, spin-polarised): 4.6 min (3×3×3 k-mesh) and 13 min (4×4×4 k-mesh) on 32 vCPUs.", "Together these used 25 vCPU-hours."]}}